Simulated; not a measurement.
{"formula": "NbRhAu", "space_group": "I4mm", "property": "relaxed structure and formation energy", "method": {"name": "r²SCAN", "program": "our DFT code", "known_error": "On alloys and other crystals with few anions or none in our tests, it missed measured formation enthalpies by 0.05 eV per atom and volumes by 1.5% on average. Its competing phases and elements may have used any of our builds. Put on one zero, their energies agreed within 0.13 meV per atom in nine of ten, but about one magnetic run in fifty ended in another state."}, "notes": ["A learned potential took the relaxation's first steps, and DFT finished it. No distortion of lower symmetry was looked for, except any that an order of spins or orbitals brings, so the crystal may be unstable against one.", "The values with spin–orbit coupling rest on a further run, with no atom moved. All the others leave it out. In our tests on six compounds, our DFT code and VASP differed by 0.01 eV per atom on average in the coupling's effect on the formation energy.", "The hull is built from a list of measured and predicted phases of these elements, in the same method. Most of those were relaxed by a learned potential and then loosely by DFT, which in a few left the potential's cell as it was.", "In our tests the cohesive energies of 22 transition metals missed by 0.4 eV per atom on average, and a compound carries its elements' errors in proportion.", "The states at the Fermi level are averaged over about 0.1 eV.", "The formation energy is relative to bcc Nb, fcc Rh and fcc Au.", "Our list of phases has no other structure of this formula, so none was compared."], "structure": {"cell": {"a": 3.373, "c": 8.647}, "sites": [["Nb", "2a", 0, 0, 0], ["Rh", "2a", 0, 0, 0.3575], ["Au", "2a", 0, 0, 0.6785]], "relaxed_in": "r²SCAN", "before_relaxation": {"source": "a calculated one from the Alexandria database", "space_group": "I4mm", "cell": {"a": 3.398, "c": 8.745}, "sites": [["Nb", "2a", 0, 0, 0], ["Rh", "2a", 0, 0, 0.3577], ["Au", "2a", 0, 0, 0.6785]]}}, "values": {"formation_energy_eV_per_atom": -0.356, "energy_above_hull_meV_per_atom": 0, "cohesive_energy_eV_per_atom": 5.45, "band_gap_eV": 0.0, "states_at_fermi_level_per_eV_per_atom": 0.58, "unenhanced_sommerfeld_coefficient_mJ_per_K2_per_mol_of_atoms": 1.37, "density_g_per_cm3": 13.26, "volume_Å3_per_atom": 16.39, "magnetic_order": "none", "formation_energy_with_spin_orbit_eV_per_atom": -0.376, "band_gap_with_spin_orbit_eV": 0.0, "states_at_fermi_level_with_spin_orbit_per_eV_per_atom": 0.6, "dimensions_of_bonding": 3, "is_polar": true, "nearest_neighbours_Å": {"Nb–Rh": 2.68, "Rh–Au": 2.77}, "neighbours": {"Nb": "5 Rh (4 at 2.68 and 1 at 3.09 Å), 5 Au (1 at 2.78 and 4 at 2.84 Å) and 4 Nb at 3.37 Å", "Rh": "5 Nb (4 at 2.68 and 1 at 3.09 Å) and 5 Au (1 at 2.77 and 4 at 2.84 Å)", "Au": "5 Rh (1 at 2.77 and 4 at 2.84 Å), 5 Nb (1 at 2.78 and 4 at 2.84 Å) and 4 Au at 3.37 Å"}, "shortest_distances_of_other_pairs_Å": {"Rh–Rh": 3.37}, "lowest_mixture_of_other_formulas": [{"formula": "NbRh3", "space_group": "P6_3/mmc", "share_of_atoms": 0.444, "formation_energy_eV_per_atom": -0.582, "structure_is_from": "the Materials Project"}, {"formula": "NbAu2", "space_group": "P6/mmm", "share_of_atoms": 0.417, "formation_energy_eV_per_atom": -0.168, "structure_is_from": "the Materials Project"}, {"formula": "Nb3Au2", "space_group": "I4/mmm", "share_of_atoms": 0.139, "formation_energy_eV_per_atom": -0.193, "structure_is_from": "the Materials Project"}], "energy_above_that_mixture_meV_per_atom": -1}, "notes_on_the_results": {"notes": ["The relaxed crystal is itself among the listed phases, one from Alexandria.", "No lower state came from starting with parallel or opposed spins."]}, "run_times": {"relaxation_and_ground_state": ["The learned potential PET-MAD, first guess at the structure, which DFT may not use (3 atoms): 9 s on 4 vCPUs (AMD EPYC).", "Our DFT code, r²SCAN single point, 9 runs: from 5 s (3 atoms, 200 k-points, spin-polarised) to 21 s (6 atoms, 400 k-points, spin-polarised, light settings) on 4 vCPUs, summing to 93 s.", "Our DFT code, r²SCAN relaxation (3 atoms, 864 k-points, 6 steps): 9 s on 4 vCPUs (AMD EPYC).", "Our DFT code, r²SCAN relaxation (3 atoms, 4,608 k-points, 4 steps): 13 s on 16 vCPUs (Intel Xeon).", "Our DFT code, r²SCAN single point with band energies (3 atoms, 864 k-points, bands at 348 k-points): 10 s on 4 vCPUs (AMD EPYC).", "Our DFT code, r²SCAN single point with density of states (3 atoms, 3,087 k-points): 11 s on 4 vCPUs (AMD EPYC).", "Our DFT code, r²SCAN+SOC single point with density of states (3 atoms, 3,087 k-points): 31 s on 16 vCPUs (AMD EPYC).", "Together these used 21 vCPU-minutes."]}}